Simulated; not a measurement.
{"formula": "Al2SbAs", "space_group": "I-42d", "property": "electric field gradients and quadrupole couplings", "method": {"name": "r²SCAN+rVV10", "program": "dft", "known_error": "In our tests on 74 crystals, 83 quadrupole couplings of various elements lay typically 10% from the measured ones, and within 25% four times in five, though small ones can be far off."}, "notes": ["The gradients are for atoms at rest. Vzz is the tensor's principal value of largest size. A coupling is the size of eQVzz/h, for the isotope's tabulated quadrupole moment Q (Stone, IAEA, INDC(NDS)-0833, 2021).", "Spin–orbit coupling is left out, which can move the gradients at and beside Sb. In our tests it moved some heavy elements' by next to nothing, and Bi's in Bi₂Se₃ by over half.", "The remaining notes are on the crystal's structure and ground state.", "The gap in r²SCAN+rVV10 is typically 20 to 30% too narrow, by our tests.", "With spin–orbit coupling a gap in r²SCAN+rVV10 is usually too narrow, so it needn't be nearer the real one than the gap without."], "values": {"sites": {"Al": {"Vzz_1e21_V_per_m2": -0.23, "asymmetry": 0.32, "isotope": "27Al", "quadrupole_coupling_size_MHz": 0.798, "highest_NQR_line_MHz": 0.235}, "Sb": {"Vzz_1e21_V_per_m2": -1.16, "asymmetry": 0.0, "isotope": "121Sb", "quadrupole_coupling_size_MHz": 15.3, "highest_NQR_line_MHz": 4.59}, "As": {"Vzz_1e21_V_per_m2": 1.06, "asymmetry": 0.0, "Vzz_axis": "along c", "isotope": "75As", "quadrupole_coupling_size_MHz": 7.94, "highest_NQR_line_MHz": 3.97}}}, "structure": {"cell": {"a": 5.914, "c": 11.784}, "sites": [["Al", "8d", 0.2763, 0.25, 0.125], ["Sb", "4a", 0, 0, 0], ["As", "4b", 0, 0, 0.5]], "relaxed_in": "r²SCAN+rVV10", "starting_structure": "a calculated one from the Alexandria database"}, "ground_state": {"method": "r²SCAN+rVV10", "program": "dft", "energy_above_hull_meV_per_atom": 18, "magnetic_order": "none"}, "notes_on_the_results": {"notes": ["By Löwdin's projections, As's p orbital along the axis of Vzz holds 1.28 electrons, and the two across it 1.30 each on average. These counts move charge from anions to cations, so they compare only between sites with like neighbours, and to about 0.03 electron. In our tests an imbalance of under 0.2 electron followed the gradient poorly."]}, "run_times": {"this_property": ["r²SCAN+rVV10 single point with electric field gradients (8 atoms, 200 k-points): 19 s on 4 vCPUs (AMD EPYC).", "r²SCAN+rVV10 single point (8 atoms, 200 k-points): 21 s on 4 vCPUs (AMD EPYC).", "Together these used 2.7 vCPU-minutes."]}}